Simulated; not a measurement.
{"formula": "MgF2", "space_group": "P4_2/mnm", "property": "band gap's change with temperature", "method": {"name": "the non-adiabatic theory of Allen, Heine and Cardona, with r²SCAN's electrons and harmonic phonons from displaced atoms in a supercell, and a learned potential's thermal expansion", "program": "VASP 6.6.1, with our DFT code for the Born charges, the electronic permittivity and the expansion's effect on the gap; UPET 0.3.1 for the learned potentials; phonopy 4.13.0 to test the phonons; and our own scripts for the force constants, the longest polar waves, Fröhlich's estimate and the expansion", "known_error": "In our tests on tetrahedral group IV, III–V and II–VI semiconductors, 12 slopes near 300 K were typically 12% off measurement, mostly too gentle, and 15 zero-point shifts 40% off (most against the values in Miglio et al., arXiv:2011.12765), mostly too large in size, but other crystals may err far more: in LiH the method missed nearly all of the gap's measured fall from 0 to 300 K."}, "notes": ["Each shift, and each change of the cell, is from the static crystal, whose atoms are at rest. A band edge's shift is positive upward in energy. The edges' wave vectors are the ground state's, and a real or warm crystal may order its valleys otherwise. Excitons, spin–orbit coupling and the phonons' anharmonicity are left out.", "The thermal expansion is by the quasi-harmonic approximation to first order, in the learned potential PET-OMAD, on a structure that the potential relaxed and DFT didn't. Its strains are put on the cell that is given, and DFT gives their effect on the gap.", "Such potentials' expansions are typically 10 to 20% off measurement, and sometimes far more, and they often err on which axis expands more.", "The phonons were calculated in one supercell, of 48 atoms and with one wave vector for its electrons, and interpolated to a mesh of 24×24×38, with a correction for longer polar waves.", "A broadening of the levels by 20 meV leaves the polar phonons' part of the slope unsure by about 20%, and usually too steep.", "Fröhlich's binding, αħω, is what the field of the polar phonons alone would give a carrier at its band edge, and is only for comparison. Its mass is the square of the mean of √m over directions and over the edge's bands, a polar phonon's energy from the edge.", "The gap at 300 K is the ground state's gap plus the shift, so it has that gap's error.", "The remaining notes are on the crystal's structure and ground state.", "The gap of a halide in r²SCAN is typically 25 to 35% too narrow, by our tests."], "caution": "Some of these results are doubtful; see the notes after them.", "values": {"slope_at_300_K_meV_per_K": -1.26, "zero_point_shift_meV": -892, "shift_at_300_K_meV": -1071, "change_from_0_to_300_K_meV": -179, "band_gap_at_300_K_in_r²SCAN_eV": 7.0, "by_vibrations_at_a_fixed_lattice": {"slope_at_300_K_meV_per_K": -1.03, "zero_point_shift_meV": -810, "shift_at_300_K_meV": -954}, "by_thermal_expansion": {"slope_at_300_K_meV_per_K": -0.23, "zero_point_shift_meV": -83, "shift_at_300_K_meV": -116}, "valence_edge_at_a_fixed_lattice": {"at": "Γ", "slope_at_300_K_meV_per_K": 0.59, "zero_point_shift_meV": 530, "shift_at_300_K_meV": 607}, "conduction_edge_at_a_fixed_lattice": {"at": "Γ", "slope_at_300_K_meV_per_K": -0.45, "zero_point_shift_meV": -280, "shift_at_300_K_meV": -348}, "frohlich_coupling": {"hole": 7.9, "electron": 3.2}, "frohlich_binding_meV": {"hole": 551, "electron": 226}, "frohlich_mass_m_e": {"hole": 3.2, "electron": 0.54}, "mean_electronic_permittivity": 2.0, "mean_static_permittivity": 5.0, "mean_polar_phonon_meV": 70, "mean_phonon_meV": 41, "rms_displacement_along_one_axis_pm": {"F": {"0 K": 5.9, "300 K": 9.0}, "Mg": {"0 K": 4.9, "300 K": 7.5}}, "volume_change_in_a_learned_potential_percent": {"0 K": 1.21, "300 K": 1.75}, "axes_change_at_300_K_in_a_learned_potential_percent": {"a": 0.71, "c": 0.33}}, "measured": ["The measured band gap is 12.4 eV, at an unstated temperature, by reflectance, taken here to be of the form with space group P4_2/mnm (quoted by Isidorsson et al., arXiv:cond-mat/0305418, 2003).", "A measured gap includes the effects of vibrations and of spin–orbit coupling, which usually narrow it, and an optical one is lower again by the exciton's binding. Where the gap is indirect, a value that isn't said to be direct or indirect may be the lowest direct gap.", "Measured: band gap 12.0 eV.", "Measured: electronic permittivity 1.9 (rutile).", "Measured: electronic permittivity 1.91 (rutile).", "Measured: optical gap 11.8 eV (single crystal).", "Measured: static permittivity 5.5.", "Measured: static permittivity 5 (bulk value)."], "structure": {"cell": {"a": 4.622, "c": 3.046}, "sites": [["Mg", "2a", 0, 0, 0], ["F", "4f", 0.303, 0.303, 0]], "relaxed_in": "r²SCAN", "starting_structure": "a calculated one from the Materials Project"}, "ground_state": {"method": "r²SCAN", "program": "our DFT code", "energy_above_hull_meV_per_atom": 0, "band_gap_eV": 8.07, "magnetic_order": "none"}, "notes_on_the_results": {"notes": ["A second learned potential, PET-MAD, gives its own expansion, likewise of a structure that it relaxed, which moves the gap by −84 meV at 0 K and −116 meV at 300 K, with a slope of −0.221 meV/K.", "Halving that mesh moves the shifts at 0 and 300 K by 2 and 9 meV, and the slope by 0.08 meV/K.", "A hole couples so strongly that it may well trap itself, which this theory leaves out.", "In VASP's runs for the vibrations, the gap between the wave vectors of the ground state's edges is 8.04 eV before any shift.", "The remaining notes are on the crystal's structure and ground state.", "The crystal's relaxation began in space group Pnnm with 6 atoms in the primitive cell, and ended within 0.03 Å of the higher symmetry of space group P4_2/mnm."]}, "run_times": {"this_property": ["Our DFT code, r²SCAN single point, 8 runs (6 atoms): from 4 s (128 k-points) to 7 s (588 k-points) on 4 vCPUs (AMD EPYC), summing to 46 s.", "Our DFT code, r²SCAN DFPT permittivity and Born charges with their ground state (6 atoms, 128 k-points, further k-points of its own for the field's response): 8 s on 4 vCPUs (AMD EPYC).", "The learned potential PET-OMAD, relaxation, and quasi-harmonic phonons in supercells (6-atom unit cell): 87 s on 4 vCPUs (AMD EPYC).", "Our DFT code, r²SCAN single point with band energies, 7 runs (6 atoms, 128 k-points): from 5 s to 6 s (both of those: bands at 60 k-points) on 4 vCPUs (AMD EPYC), summing to 38 s.", "The learned potential PET-MAD, relaxation, and quasi-harmonic phonons in supercells (6-atom unit cell): 1.9 min on 4 vCPUs (AMD EPYC)."]}}